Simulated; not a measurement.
{"formula": "BaAl2(P2O7)2", "space_group": "P-1", "property": "point defect", "of": {"defect": "interstitial Al"}, "method": {"name": "r²SCAN supercell at one k-point, searched from several starting structures in PBEsol, corrected for its size, and set against HSE06's band edges", "program": "VASP 6.6.1, with our DFT code for the band edges and the permittivity, and pydefect 0.10.1 for the correction"}, "notes": ["Charges from +3 to −3 were calculated, in a supercell of 84 atoms whose images lie 9.6 Å apart. There, at one mean-value k-point, away from Γ, VASP relaxed 15 defect structures with PBEsol, and then, with r²SCAN, the best at each charge that the defect held. A relaxation stops, often at its first step in the second functional, once it is predicted to gain under 4 meV more in the first or 8 meV in the second, and that gain is counted. One that runs out of steps may have up to 50 meV left. The size correction (after Kumagai and Oba) uses a static permittivity of 5.5 to 7.7 by axis.", "Each charge's spin was chosen at a k-point that splits degenerate levels, and in PBEsol unless another came close there, so a higher one may be the true one. Only its likeliest places were calculated, so a lower one may have been missed. Only the nearest neighbours are listed, so longer bonds may be left out.", "The remaining notes are on the crystal's structure and ground state.", "The gap in r²SCAN is typically 20 to 30% too narrow, by our tests."], "caution": "Some of these results are doubtful; see the notes after them.", "structure": {"cell": {"a": 6.041, "b": 6.088, "c": 7.778, "alpha": 96.59, "beta": 102.3, "gamma": 104.67}, "sites": [["Ba", "1a", 0, 0, 0], ["Al", "2i", 0.3775, 0.6907, 0.2293], ["P", "2i", 0.1808, 0.4648, 0.8073], ["P", "2i", 0.4881, 0.2444, 0.3372], ["O", "2i", 0.0747, 0.6762, 0.2627], ["O", "2i", 0.2259, 0.6382, 0.9772], ["O", "2i", 0.2464, 0.6144, 0.6593], ["O", "2i", 0.3238, 0.3692, 0.2371], ["O", "2i", 0.3328, 0.3001, 0.8288], ["O", "2i", 0.4293, 0.0077, 0.2225], ["O", "2i", 0.4789, 0.2409, 0.5271]], "relaxed_in": "r²SCAN", "starting_structure": "a guess, made by putting other elements into another crystal's structure, and relaxing or resizing it with learned potentials"}, "values": {"stable_charges": null, "transition_levels": null, "formation_energy_with_fermi_level_at_valence_band_top_eV": null, "formation_energy_with_fermi_level_in_mid_gap_eV": null}, "ground_state": {"method": "r²SCAN", "program": "our DFT code", "energy_above_hull_meV_per_atom": 0, "magnetic_order": "none"}, "notes_on_the_results": {"notes": ["The band edges are HSE06's, by our DFT code, 7.5 eV apart. Aligned by the mean electrostatic potential, HSE06's valence-band top lies 0.88 eV below r²SCAN's, and its conduction-band bottom 0.27 eV above r²SCAN's, whose gap is 6.32 eV with the supercell's settings. Unless it is said below, a deep level stays put while those edges move, so its depth changes by that edge's shift.", "The defect's levels aren't settled, since at a charge of −3 the whole cell rearranged. Started from the same rearrangement, the perfect supercell gains nothing that matters in PBEsol, so the rearrangement is the defect's own, and reaches too far for this cell.", "The study goes on without counting those runs of the defect, so none of the numbers below is settled. That leaves no calculated state at a charge of −3, though one there may be stable. It may lie far lower, so any formation energy below may be far too high, and any charge beyond those that were calculated is a guess. As the Fermi level rises through the gap, the defect's charge goes from +3 to +1, then 0, then −1, then −2. (+3/+1) lies 3.61 eV above the valence-band top and 3.87 eV below the conduction-band bottom. It takes more than one electron at once (negative U), and there the charge +2 lies 0.51 eV higher. (+1/0) lies 5.23 eV above the valence-band top and 2.24 eV below the conduction-band bottom. (0/−1) lies 5.38 eV above the valence-band top and 2.09 eV below the conduction-band bottom. (−1/−2) lies 6.74 eV above the valence-band top and 0.74 eV below the conduction-band bottom.", "At a charge of +3, it has 4 O at 1.71 to 1.82 Å, and 2 O atoms have moved 2.4 to 2.6 Å towards it. At a charge of +1, it has 2 O at 2.14 to 2.25 Å. At a charge of 0, with one unpaired electron and 61% of the atoms' spin on one Al and one Ba, it has 6 O at 2.69 to 3.04 Å. At a charge of −1, it has 1 P at 2.47 Å and 3 O at 2.47 to 2.85 Å, and one P atom has moved 1.0 Å towards it. At a charge of −2, with one unpaired electron and 56% of the atoms' spin on one Al and one Ba, it has 1 P at 2.41 Å and 1 O at 2.50 Å, and one P atom has moved 1.0 Å towards it.", "Formation energy, not settled: 5.29 eV with the Fermi level in mid-gap (−5.67 eV at the valence-band top and 3.95 eV at the conduction-band bottom), under the conditions of growth that favour the defect most, with a chemical potential, counted from the element at 0 K, of −3.48 eV for Al, in equilibrium with elemental P, solid AlPO₄ from the Materials Project and solid Ba₂P₂O₇ from the Materials Project. Under the conditions that favour it least, it costs 4.40 eV more. Where the energy is below zero, the defect would form until it had moved the Fermi level.", "At a charge of 0 the defect can capture a hole from the valence-band top, which frees 5.23 eV. Its luminescence isn't settled, since its levels aren't, so these numbers are only for information. The atoms then move, by 7.3 amu^½ Å in mass-weighted distance, and give 1.09 eV to phonons, so the emission peaks at 4.14 eV. Of that relaxation, 0.46 eV is the correction for the cell's size, mostly for the ions' polarisation beyond it. The motion and its forces are only those within the cell. By the forces that set off that motion, the phonons' mean energy is 51 meV, and so the Huang–Rhys factor is 21. That makes the band 0.55 eV wide at half its height in the cold, and 0.64 eV at 300 K. The two states' parabolas cross 3.9 eV up, which is the classical barrier to capture without light. Any error in HSE06's gap passes into these energies.", "At a charge of −3 at least one starting structure didn't settle, or rearranged the whole cell, and is left out.", "These further numbers aren't settled. A state at a charge of −3 isn't counted, since the whole cell rearranged. If it is counted, then by r²SCAN's own states, at +3, +2, +1, 0, −1, −2 and −3, (−1/−3) lies 1.05 eV below the conduction-band bottom."], "on_the_method": {"known_error": "This sort of defect wasn't checked systematically, but donors' levels deeper than 0.1 eV were 0.4 eV from measured ones on average, and anion vacancies' 0.6 eV; formation energies were 0.5 eV off for Schottky and Frenkel pairs, nearly all in halides, and a like calculation of neutral oxygen vacancies was 0.8 eV off."}}, "run_times": {"this_property": ["Our DFT code, r²SCAN single point (21 atoms, 45 k-points): 14 s on 4 vCPUs (AMD EPYC).", "Our DFT code, HSE06 single point with band energies (21 atoms, 18 k-points, bands at 2 k-points): 75 s on 16 vCPUs (AMD EPYC).", "Our DFT code, r²SCAN single point with band energies (21 atoms, 80 k-points, bands at 4 k-points): 8 s on 16 vCPUs (AMD EPYC).", "Our DFT code, r²SCAN DFPT Γ-point phonons, permittivity and Born charges with their ground state (21 atoms, 45 k-points, further k-points of its own for the field's response): 46 s on 16 vCPUs (AMD EPYC).", "pydefect, finite-size charge corrections, 21 runs: 2 to 3 s each on 4 vCPUs (AMD EPYC), summing to 53 s.", "Its runs, timed or not, include those on the perfect crystal, and any on an element, but not those behind its hull of competing phases."]}}